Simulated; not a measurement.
{"formula": "Rh6Ir2Cu", "space_group": "C2/m", "property": "Mössbauer parameters", "of": {"nucleus": "193Ir"}, "method": {"name": "r²SCAN", "program": "dft", "known_error": "These runs use's own PAW data, which differ from the ground state's."}, "notes": ["Spin–orbit coupling is left out, which can move the gradients at and beside Ir. In our tests it moved some heavy elements' by next to nothing, and Bi's in Bi₂Se₃ by over half."], "values": {"sites": {"Ir": {"isomer_shift_mm_per_s": 0.63, "quadrupole_splitting_mm_per_s": -0.64, "Vzz_1e21_V_per_m2": -3.96, "asymmetry": 0.58, "Vzz_axis": "at 36° to its shortest bond (to Rh)"}}}, "structure": {"cell": {"a": 8.473, "b": 3.788, "c": 8.05, "beta": 108.4}, "sites": [["Rh", "4i", 0.001, 0, 0.331], ["Rh", "4i", 0.3324, 0, 0.4437], ["Rh", "4i", 0.3341, 0, 0.1076], ["Ir", "4i", 0.3301, 0, 0.7769], ["Cu", "2a", 0, 0, 0]], "relaxed_in": "r²SCAN", "starting_structure": "a calculated one from the Alexandria database"}, "ground_state": {"method": "r²SCAN", "program": "dft", "energy_above_hull_meV_per_atom": 32, "magnetic_order": "none"}, "notes_on_the_results": {"notes": ["The parameters are for atoms at rest. Velocities are for the γ ray of 73 keV. The splitting has the sign of eQVzz, for the ground level's tabulated quadrupole moment Q of +751 mb (Stone, IAEA, INDC(NDS)-0833, 2021).", "By Löwdin's projections in the DFT code, Ir's d orbitals hold 7.84 electrons, and dxy + dx²−y² − (dxz + dyz)/2 − dz² is +0.02, with z along the axis of Vzz. These counts move charge from anions to cations, so they compare only between sites with like neighbours, and to about 0.03 electron. A positive imbalance makes Vzz more positive, but uneven p orbitals, which aren't counted, often outweigh it.", "The isomer shift is against Ir metal, from the density at the nucleus by a straight line that is fitted to the measured shifts of 7 sites. So few sites make the known error itself unsure, and five of them are complex ions, which we calculated in salts of our own choice."]}, "run_times": {"this_property": ["r²SCAN single point with electric field gradients (9 atoms, 3,456 k-points): 47 s on 16 vCPUs (Intel Xeon).", "r²SCAN single point with electric field gradients on a coarser k-mesh as a check (9 atoms, 1,600 k-points): 2.6 min on 4 vCPUs (Intel Xeon).", "r²SCAN single point (9 atoms, 768 k-points): 32 s on 16 vCPUs (Intel Xeon).", "Together these used 31 vCPU-minutes."]}}